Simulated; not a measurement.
{"formula": "Sr5NbN5", "space_group": "Pbcm", "property": "orbital make-up of the electronic states", "method": {"name": "r²SCAN, with Löwdin's projections of the states", "program": "our DFT code", "known_error": "In our tests on 61 crystals, our DFT code and VASP agreed within 0.05 eV on a centre and 1 point on a share nine times in ten, but another choice of orbitals often changes a share by 10 to 60% of itself, and typically moves a centre by 0.1 eV, or by 0.3 for an early metal's d and 0.7 for a metal's p."}, "notes": ["Our DFT code projects the states on free atoms' orbitals, made orthogonal by Löwdin's method, and our own script averages over energy, so counts and shares are approximate.", "A shell's centre is the mean energy of the middle 80% of its filled states, over all its element's atoms, and its marks are the means around their 10% and 90% points. Its count includes its share of the bonds, so a formally empty shell has one too.", "What a shell has below the lowest energy that is counted, as in the 2s bands of N, O and F, is left out, so its count can be short.", "Energies are from the valence-band top, and states are counted down to −12 eV. A shell may have gaps between its marks, so its centre is a mean and needn't be a level. Weight in a distant band can pull a mark far out, and the centre too.", "The shares of the highest filled and the lowest empty state are means over any states that are degenerate with them. Those within 0.3 eV can differ, since a flatter band nearby can outweigh that state.", "The empty d shell of Sr is projected on for the shares, and not for the counts.", "The d shell of Sr is wide enough to take in part of the neighbours' states, so its weight in the filled states can be too high.", "The remaining notes are on the crystal's structure and ground state.", "The gap in r²SCAN is typically 20 to 30% too narrow, by our tests."], "caution": "Some of these results are doubtful; see the notes after them.", "values": {"filled_shells": {"Nb 4d": {"electrons_per_atom": 3.1, "centre_eV": -2.55, "lower_mark_eV": -2.9, "upper_mark_eV": -2.0}, "N 2p": {"electrons_per_atom": 4.6, "centre_eV": -1.32, "lower_mark_eV": -2.7, "upper_mark_eV": -0.3}}, "shares_within_0.3_eV_of_the_valence_band_top_percent": {"N 2p": 79, "Sr 4d": 14, "Nb 4d": 1, "the rest": 6}, "shares_within_0.3_eV_of_the_conduction_band_bottom_percent": {"Sr 4d": 24, "N 2p": 10, "Nb 4d": 1, "the rest": 66}, "shares_of_the_highest_filled_state_percent": {"N 2p": 81, "Sr 4d": 11, "Nb 4d": 1, "the rest": 7}, "shares_of_the_lowest_empty_state_percent": {"Sr 4d": 22, "N 2p": 6, "the rest": 72}}, "structure": {"cell": {"a": 6.456, "b": 17.898, "c": 7.289}, "sites": [["Sr", "4c", 0.0412, 0.25, 0], ["Sr", "4d", 0.1855, 0.0805, 0.25], ["Sr", "4d", 0.495, 0.735, 0.25], ["Sr", "8e", 0.2913, 0.5753, 0.0065], ["Nb", "4d", 0.2783, 0.4069, 0.25], ["N", "4d", -0.0034, 0.4482, 0.25], ["N", "4d", 0.1423, 0.6761, 0.25], ["N", "4d", 0.4746, 0.489, 0.25], ["N", "8e", 0.352, 0.1539, 0.5317]], "relaxed_in": "r²SCAN", "starting_structure": "a measured one from the Crystallography Open Database"}, "ground_state": {"method": "r²SCAN", "program": "our DFT code", "energy_above_hull_meV_per_atom": 0, "magnetic_order": "none"}, "notes_on_the_results": {"notes": ["The rest of the states lies in shells that aren't named, such as most elements' outer s, or in no orbital, as between the atoms. At the conduction-band bottom it is so large that the named shells are a poor description. Most metals' empty p shells aren't projected on, so their neighbours' counts and shares take in part of that weight."]}, "run_times": {"this_property": ["Our DFT code, r²SCAN single point with density of states, 2 runs (44 atoms, 48 k-points, 288-point k-mesh for the density of states): 2.5 to 3.0 min each on 16 vCPUs (AMD EPYC).", "Of these, the runs added for the analysis of the shells (methods run: r²SCAN) used 41 vCPU-minutes.", "Of these, the runs added for the analysis of the band edges (methods run: r²SCAN) used 49 vCPU-minutes.", "A calculation may also rest on runs that weren't added for it."]}}